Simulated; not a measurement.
{"formula": "Ag3Sn5P6", "space_group": "I-43m", "property": "Mössbauer parameters", "of": {"nucleus": "119Sn"}, "method": {"name": "r²SCAN", "program": "dft", "known_error": "In our tests its isomer shifts missed 27 measured ones by 0.12 mm/s on average, and its splittings were typically a quarter off, and too large for tin(II)."}, "notes": ["The parameters are for atoms at rest. Velocities are for the γ ray of 23.87 keV. The splitting has the sign of eQVzz, for the excited level's tabulated quadrupole moment Q of −132 mb (Stone, IAEA, INDC(NDS)-0833, 2021). A site's number counts its element's sites in the structure's order.", "The isomer shift is against CaSnO₃ or SnO₂, from the density at the nucleus by a straight line that is fitted to the measured shifts of 27 sites. How well it ranks similar crystals hasn't been tested.", "Spin–orbit coupling is left out, which can move the gradients at and beside Sn. In our tests it moved some heavy elements' by next to nothing, and Bi's in Bi₂Se₃ by over half."], "structure": {"cell": {"a": 10.925}, "sites": [["Ag", "12e", 0.1871, 0, 0], ["Sn", "8c", 0.2131, 0.2131, 0.2131], ["Sn", "12d", 0.25, 0.5, 0], ["P", "24g", 0.1225, 0.1225, 0.6489]], "relaxed_in": "r²SCAN", "starting_structure": "a guess, made by putting other elements into another crystal's structure, and relaxing or resizing it with learned potentials"}, "values": {"sites": {"Sn1": {"isomer_shift_mm_per_s": 2.59, "quadrupole_splitting_mm_per_s": 1.15, "Vzz_1e21_V_per_m2": -13.9, "asymmetry": 0, "Vzz_axis": "along ⟨111⟩"}, "Sn2": {"isomer_shift_mm_per_s": 1.66, "quadrupole_splitting_mm_per_s": -0.06, "Vzz_1e21_V_per_m2": 0.71, "asymmetry": 0, "Vzz_axis": "along ⟨100⟩"}}, "mean_isomer_shift_mm_per_s": 2.03}, "ground_state": {"method": "r²SCAN", "program": "dft", "energy_above_hull_meV_per_atom": 19, "magnetic_order": "none"}, "notes_on_the_results": {"notes": ["By Löwdin's projections, Sn1's valence shell holds 1.67 s and 2.27 p electrons, of which the p orbital along the axis of Vzz holds 0.94 electrons, and the two across it 0.66 each on average; Sn2's valence shell holds 1.27 s and 2.23 p electrons, of which the p orbital along the axis of Vzz holds 0.74 electrons, and the two across it 0.74 each on average. These counts move charge from anions to cations, so they compare only between sites with like neighbours, and to about 0.03 electron. In our tests such counts followed large changes of a gradient, but not always those of about 10%. In a few test crystals an s electron was worth about +3.6 mm/s of shift, and a p electron −0.4.", "The remaining notes are on the crystal's structure and ground state.", "At its size, the gap in r²SCAN is typically 20 to 40% too narrow, by our tests, and can be under half the real one."]}, "run_times": {"this_property": ["r²SCAN single point with electric field gradients (28 atoms, 4×4×4 k-mesh): 54 s on 4 vCPUs (Intel Xeon).", "r²SCAN single point (28 atoms, 4×4×4 k-mesh): 63 s on 4 vCPUs (Intel Xeon).", "Together these used 7.8 vCPU-minutes."]}}